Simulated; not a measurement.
{"formula": "OsP2", "space_group": "Pnnm", "property": "refractive index and optical absorption", "method": {"name": "r²SCAN by independent particles, moved to HSE06's gap, without excitons, local fields, phonons or spin–orbit coupling", "program": "dft", "known_error": "In our tests on 54 crystals with direct gaps over 1.2 eV, it missed the refractive index measured below the gap by 3% on average, while Abbe numbers were about a quarter too high, and absorption near the edge was often only half the measured."}, "notes": ["If p, d or f levels of Os form a band edge, spin–orbit coupling mixes them, which can brighten a weak or forbidden transition, though not one that parity forbids, and can shrink the spread between polarisations.", "The onsets share the error of HSE06's gap. In our tests on 13 compounds of Ru, Rh or Os without moments, to which it gave under 2.3 eV, HSE06's gap was always wider than the measured one, by 0.35 eV on average.", "Coordinates of k are in the reciprocal axes of the conventional cell."], "caution": "Some of these results are doubtful; see the notes after them.", "values": {"refractive_index_at_long_wavelengths": 3.8, "electronic_permittivity": 14.4, "refractive_index_at_589_nm": 4.28, "refractive_index_at_589_nm_by_polarisation": {"along a": 4.47, "along b": 4.41, "along c": 4.01}, "birefringence_at_long_wavelengths": 0.372, "birefringence_at_589_nm": 0.459, "abbe_number": null, "onset_of_direct_absorption_at_1_per_μm_eV": 1.81, "onset_above_band_gap_eV": 0.4, "onset_of_direct_absorption_at_10_per_μm_eV": 2.31, "direct_absorption_at_589_nm_per_μm": 8.0, "efficiency_of_an_ideal_solar_cell_0.5_μm_thick_by_direct_absorption_percent": 19.4}, "structure": {"cell": {"a": 5.101, "b": 5.909, "c": 2.943}, "sites": [["Os", "2a", 0, 0, 0], ["P", "4g", 0.1633, 0.3729, 0]], "relaxed_in": "r²SCAN", "starting_structure": "a measured one from the Crystallography Open Database"}, "measured": ["The measured optical gap is 1.2 eV, at 300 K, by optical reflectance, on a polycrystal, taken here to be of the form with space group Pnnm (quoted by Strehlow and Cook, Journal of Physical and Chemical Reference Data, 1973).", "A measured optical gap includes the effect of vibrations, which usually narrow it, by as much as 1 eV in the widest gaps. The exciton's binding lowers it too, and only some calculations include that. It can lie above a calculated one where the gap is indirect or forbidden, or where it is read from a Tauc plot, which depends on the kind of transition that is assumed."], "ground_state": {"method": "r²SCAN", "program": "dft", "energy_above_hull_meV_per_atom": 0, "magnetic_order": "none"}, "notes_on_the_results": {"notes": ["Every transition is moved up by 0.61 eV, which makes the least direct gap 1.81 eV, as in HSE06. The band gap in HSE06 is 1.41 eV, and without phonons nothing is absorbed between the two.", "The transition across r²SCAN's least direct gap, at a point near k = (0, 0, 0.06), is weak: its Kane energy 2|p|²/m is 0.87 eV, as a mean over polarisations (0.00 along a, 2.6 along b and 0.00 along c). The first transition at that point whose mean Kane energy is 1 eV or more lies 0.43 eV higher.", "Some polarisation reaches 1 per μm at 1.81 eV, and at 2.18 eV all of them do, a spread of 0.37 eV. By axis, it is first reached at 2.18 eV along a, 1.81 eV along b and 1.85 eV along c.", "Up to 9 eV, the mean ε₂, smoothed, has peaks of 8.5 at 2.7 eV and 25 at 5.7 eV.", "Light of 589 nm lies above the direct gap, so the index there is the real part of a complex one, which we haven't tested and which can change fast with the wavelength. The mean index rises by 0.1644 from 656 to 486 nm, for an Abbe number of 20.0, which doesn't count, since the crystal absorbs at or near those wavelengths.", "Sunlight (AM1.5G) offers 32.7 mA/cm² above the band gap of 1.41 eV, of which a film 500 nm thick on a mirror, with no reflection at its front, absorbs 19.3 by direct transitions. With only the radiative loss of a perfect absorber with that gap, a film's efficiency would be 19.4%. With so indirect a gap a real film also absorbs with a phonon's help, as silicon does, and could be far more efficient.", "Spin–orbit coupling, which is left out, narrows the least direct gap by 0.19 eV, and may move the onsets by as much. The absorption at 589 nm could then be much stronger.", "The remaining notes are on the crystal's structure and ground state.", "At its size, the gap in r²SCAN is typically 20 to 40% too narrow, by our tests, and can be under half the real one."]}, "run_times": {"this_property": ["HSE06 single point with band energies (6 atoms, 250 k-points, bands at 11 k-points): 17 s on 16 vCPUs (Intel Xeon).", "r²SCAN single point with independent-particle optics, 2 runs (6 atoms, 360 k-points): 12 s (1 k-point for the optics, 19 empty bands) and 5.5 min (30 empty bands) on 4 vCPUs (Intel Xeon).", "Together these used 27 vCPU-minutes."]}}